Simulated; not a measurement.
{"formula": "NaCuBr4", "space_group": "P2_1/c", "property": "Bader charges", "method": {"name": "r²SCAN+rVV10, with Bader's analysis of the density", "program": "our DFT code", "known_error": "In our tests on over 100 crystals, our DFT code's and VASP's mean charges of an element differed by 0.01 e in the median, and by about 0.3 e at most, in perchlorates, where our DFT code's match a calculation with all the electrons."}, "notes": ["A Bader charge is not an oxidation state: in a salt it's usually smaller, and in an alloy it also counts how the atoms share the space.", "Our own script averages the atoms' charges, and gives any maximum of the density on a bond between two like atoms of a non-metal or metalloid to those atoms."], "caution": "The crystal's structure or ground state is in some doubt; see the notes after the results.", "structure": {"cell": {"a": 6.859, "b": 4.154, "c": 12.874, "beta": 119.04}, "sites": [["Na", "2a", 0, 0, 0], ["Cu", "2d", 0.5, 0, 0.5], ["Br", "4e", 0.2153, 0.1745, 0.858], ["Br", "4e", 0.3298, 0.0077, 0.6184]], "relaxed_in": "r²SCAN+rVV10", "starting_structure": "a calculated one from the Alexandria database"}, "values": {"mean_charges_e": {"Na": 0.87, "Cu": 0.8, "Br": -0.42}, "mean_basin_volumes_Å3": {"Na": 9.5, "Cu": 12.6, "Br": 34.6}}, "ground_state": {"method": "r²SCAN+rVV10", "program": "our DFT code", "energy_above_hull_meV_per_atom": 64, "magnetic_order": "none"}, "notes_on_the_results": {"notes": ["The remaining notes are on the crystal's structure and ground state.", "In r²SCAN+rVV10, a gap as narrow as this crystal's is often half the real one, or less."]}, "run_times": {"this_property": ["Our DFT code, r²SCAN+rVV10 single point with Bader charges (12 atoms, 120 k-points): 10 s on 16 vCPUs (Intel Xeon)."]}}